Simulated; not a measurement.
{"formula": "HfZr2Ni4Sb4", "space_group": "I-42m", "property": "Mössbauer parameters", "of": {"nucleus": "121Sb"}, "method": {"name": "r²SCAN", "program": "dft", "known_error": "In our tests its isomer shifts missed 16 measured ones by 0.5 mm/s on average, and its quadrupole couplings missed 83 measured ones of various elements, three of them Sb's, by 10% in the median."}, "notes": ["The parameters are for atoms at rest. Velocities are for the γ ray of 37.13 keV. The coupling is eQVzz, for the ground level's tabulated quadrupole moment Q of −543 mb (Stone, IAEA, INDC(NDS)-0833, 2021). A site's number counts its element's sites in the structure's order.", "The isomer shift is against InSb, from the density at the nucleus by a straight line that is fitted to the measured shifts of 16 sites. In our tests that line put InSb itself at +0.47 mm/s, and not at zero. How well it ranks similar crystals hasn't been tested.", "Spin–orbit coupling is left out, which can move the gradients at and beside Hf and Sb. In our tests it moved some heavy elements' by next to nothing, and Bi's in Bi₂Se₃ by over half."], "caution": "The crystal's structure or ground state is in some doubt; see the notes after the results.", "structure": {"cell": {"a": 6.059, "c": 11.991}, "sites": [["Hf", "2a", 0, 0, 0], ["Zr", "4d", 0, 0.5, 0.25], ["Ni", "8i", 0.239, 0.239, 0.1283], ["Sb", "4c", 0, 0.5, 0], ["Sb", "4e", 0, 0, 0.2624]], "relaxed_in": "r²SCAN", "starting_structure": "a calculated one from the Open Quantum Materials Database"}, "values": {"sites": {"Sb1": {"isomer_shift_mm_per_s": 2.19, "quadrupole_coupling_mm_per_s": -2.84, "Vzz_1e21_V_per_m2": 6.48, "asymmetry": 0.77, "Vzz_axis": "at right angles to c"}, "Sb2": {"isomer_shift_mm_per_s": 2.23, "quadrupole_coupling_mm_per_s": 3.94, "Vzz_1e21_V_per_m2": -8.99, "asymmetry": 0.55, "Vzz_axis": "at right angles to c"}}, "mean_isomer_shift_mm_per_s": 2.21}, "ground_state": {"method": "r²SCAN", "program": "dft", "energy_above_hull_meV_per_atom": 1, "magnetic_order": "none"}, "notes_on_the_results": {"notes": ["By Löwdin's projections, Sb1's valence shell holds 1.56 s and 3.81 p electrons, of which the p orbital along the axis of Vzz holds 1.26 electrons, and the two across it 1.28 each on average; Sb2's valence shell holds 1.54 s and 3.76 p electrons, of which the p orbital along the axis of Vzz holds 1.30 electrons, and the two across it 1.23 each on average. These counts move charge from anions to cations, so they compare only between sites with like neighbours, and to about 0.03 electron. In our tests an imbalance of under 0.2 electron followed the gradient poorly. In a few test crystals an s electron was worth about −19 mm/s of shift, and a p electron +1.", "The remaining notes are on the crystal's structure and ground state.", "Without spin–orbit coupling, a narrow gap in r²SCAN of a compound of Sb, Te, Hg or Tl can be too wide as well as too narrow."]}, "run_times": {"this_property": ["r²SCAN single point with electric field gradients (11 atoms, 200 k-points): 24 s on 4 vCPUs (AMD EPYC).", "r²SCAN single point (11 atoms, 200 k-points): 29 s on 4 vCPUs (AMD EPYC).", "Together these used 3.5 vCPU-minutes."]}}